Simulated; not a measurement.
{"formula": "MnPdPtAl", "space_group": "F-43m", "property": "orbital make-up of the electronic states", "method": {"name": "r²SCAN, with Löwdin's projections of the states", "program": "our DFT code", "known_error": "In our tests on 61 crystals, our DFT code and VASP agreed within 0.05 eV on a centre and 1 point on a share nine times in ten, but another choice of orbitals often changes a share by 10 to 60% of itself, and typically moves a centre by 0.1 eV, or by 0.3 for an early metal's d and 0.7 for a metal's p."}, "notes": ["Our DFT code projects the states on free atoms' orbitals, made orthogonal by Löwdin's method, and our own script averages over energy, so counts and shares are approximate.", "A shell's centre is the mean energy of the middle 80% of its filled states, over all its element's atoms, and its marks are the means around their 10% and 90% points. Its count includes its share of the bonds, so a formally empty shell has one too.", "Energies are from the Fermi level, and states are counted down to −12 eV, or −17 for Al 3p. A shell may have gaps between its marks, so its centre is a mean and needn't be a level. Weight in a distant band can pull a mark far out, and the centre too.", "Densities of states are of both spins, and are converged to about 5%, except beside narrow peaks and in dips. Those at the Fermi level are averaged over about 0.1 eV, so beside a steep edge they take in its tail.", "The rest of the states lies in shells that aren't named, such as most elements' outer s, or in no orbital, as between the atoms. Most metals' empty p shells aren't projected on, so their neighbours' counts and shares take in part of that weight.", "These states are calculated without spin–orbit coupling, which would split Pt 5d.", "The remaining notes are on the crystal's structure and ground state.", "r²SCAN can give a metal moments that are too large, or that the real one lacks, and can choose the wrong order."], "caution": "The crystal's structure or ground state is in some doubt; see the notes after the results.", "structure": {"cell": {"a": 6.159}, "sites": [["Mn", "4a", 0, 0, 0], ["Pd", "4c", 0.25, 0.25, 0.25], ["Pt", "4d", 0.75, 0.75, 0.75], ["Al", "4b", 0.5, 0.5, 0.5]], "relaxed_in": "r²SCAN", "starting_structure": "a calculated one from the Alexandria database"}, "values": {"filled_shells": {"Mn 3d": {"electrons_per_atom": 5.5, "centre_eV": -3.39, "lower_mark_eV": -5.5, "upper_mark_eV": -1.6}, "Pd 4d": {"electrons_per_atom": 9.4, "centre_eV": -3.71, "lower_mark_eV": -5.7, "upper_mark_eV": -1.8}, "Pt 5d": {"electrons_per_atom": 9.1, "centre_eV": -4.03, "lower_mark_eV": -5.8, "upper_mark_eV": -1.9}, "Al 3p": {"electrons_per_atom": 2.4, "centre_eV": -4.18, "lower_mark_eV": -7.1, "upper_mark_eV": -0.7}}, "states_at_the_fermi_level_per_eV_per_atom": 0.34, "mean_states_per_eV_per_atom_in_ranges_from_the_fermi_level": {"−1.5 to 0 eV": 0.36, "−0.3 to 0 eV": 0.39, "0 to 0.3 eV": 0.31, "0 to 1.5 eV": 0.45}, "shares_at_the_fermi_level_percent": {"Al 3p": 27, "Pt 5d": 21, "Pd 4d": 17, "Mn 3d": 14, "the rest": 21}, "states_at_the_fermi_level_per_eV_per_atom_of_its_element": {"Mn 3d": 0.19, "Pd 4d": 0.22, "Pt 5d": 0.28, "Al 3p": 0.37}}, "ground_state": {"method": "r²SCAN", "program": "our DFT code", "energy_above_hull_meV_per_atom": 25, "magnetic_order": "antiferromagnetic", "kind_of_order_is_decided_in_this_method": false}, "notes_on_the_results": {"notes": ["Within 1.5 eV of the Fermi level the density of states, per eV and atom and averaged over about 0.1 eV, is highest (0.62) at the lower end of that range. Within 1.5 eV of the Fermi level it is lowest (0.24) at −1.15 eV.", "The remaining notes are on the crystal's structure and ground state.", "The magnetic order is undecided, since the lowest states are too close to rank with confidence.", "In its magnetic order, a distortion strains the crystal by up to 2.3%, which is averaged out in the structure that is given."]}, "run_times": {"this_property": ["Our DFT code, r²SCAN single point with density of states (16 atoms, 7×7×7 k-mesh, 12×12×12 k-mesh for the density of states, spin-polarised): 73 s on 16 vCPUs (AMD EPYC)."]}}